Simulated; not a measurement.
{"formula": "ZnAl2Se4", "space_group": "I-4", "property": "surface energy and band edges", "of": {"face": "(1 1 0)", "terminations": ["half a plane of AlSe2, with ZnAlSe2 at 1.97 Å beneath it as cut", "half a plane of AlSe2, with ZnAlSe2 at 1.97 Å beneath it as cut"]}, "method": {"name": "r²SCAN on a slab, with HSE06 for the band edges that are marked so", "program": "dft", "known_error": "In our tests on ten faces, ionisation energies were on average 0.4 eV off in HSE06 and 0.8 in r²SCAN, and up to 1.1 and 1.7 too low (MgO), and seven faces' affinities 0.3 and 0.4 eV off on average, and up to 0.9 and 1.2; the surface energy is untested."}, "notes": ["The band edges are the crystal's own, and leave out the face's states in the gap, which either side may hold.", "The cut leaves half of one plane on each side, and a face that ends in a whole plane can have very different values.", "The cut breaks 4.7 Al–Se (2.40 Å) and 2.3 Zn–Se (2.47 Å) bonds per nm², for the two new faces together.", "The slab's two sides end in the same planes, but their atoms may lie differently, so its energy and stress are their means, and any pair of numbers has one for each.", "The slab is bare and stoichiometric. A learned potential (PET-OMat) chose its cut and starting positions, from which r²SCAN relaxed it, with its middle held. A reconstruction may have been missed.", "The remaining notes are on the crystal's structure and ground state.", "The gap in r²SCAN is typically 20 to 30% too narrow, by our tests."], "caution": "Some of these results are doubtful; see the notes after them.", "values": {"mean_surface_energy_J_per_m2": 0.65, "ionisation_energy_eV": [6.94, 6.97], "electron_affinity_eV": [4.07, 4.09], "ionisation_energy_hse06_eV": [7.27, 7.3], "electron_affinity_hse06_eV": [3.97, 4.0], "filled_surface_states_above_valence_top_eV": 0.99, "mean_tensile_surface_stress_averaged_over_directions_N_per_m": 0.1, "outer_atoms_move_out_from_slab_middle_A": [{"Se": {"least": 0.07, "greatest": 0.19}, "Al": -0.35}, {"Se": 0.12, "Al": -0.35}]}, "structure": {"cell": {"a": 5.571, "c": 10.909}, "sites": [["Zn", "2a", 0, 0, 0], ["Al", "2b", 0, 0, 0.5], ["Al", "2c", 0, 0.5, 0.25], ["Se", "8g", 0.2385, 0.2511, 0.6313]], "relaxed_in": "r²SCAN", "starting_structure": "a measured one from the Crystallography Open Database", "slab": {"atoms": 84, "thickness_A": 23.6, "surface_cell": {"a": 6.73, "b": 13.02, "gamma": 101.1}}}, "ground_state": {"method": "r²SCAN", "program": "dft", "energy_above_hull_meV_per_atom": 0, "magnetic_order": "none"}, "notes_on_the_results": {"notes": ["Another cut of this face gives 0.7 J/m².", "Another cut of this face, which the learned potential puts about as low or lower, wasn't calculated to the end or failed a check.", "The remaining notes are on the crystal's structure and ground state.", "Only estimates put some other structures of this formula higher, so one may still be lower. They rest partly on a stored DFT result in the DFT code's r²SCAN+rVV10, shifted by a fit to the scale of the DFT code's r²SCAN, and partly on a structure that a learned potential relaxed, and DFT didn't."]}, "run_times": {"this_property": ["The learned potential PET-OMat, first guess at the structure, which DFT may not use (7 atoms): 9 s on 4 vCPUs (AMD EPYC).", "The learned potential PET-OMat, screening and relaxations of candidate slabs, 4 runs (at most 128 atoms): from 32 s (1 face) to 3.1 min (13 faces) on 16 vCPUs, summing to 6.0 min.", "r²SCAN single point, 22 runs: from 17 s (56 atoms, 2 k-points, cell with vacuum) to 2.6 min (42 atoms, 81 k-points, cell with vacuum) on 16 vCPUs (AMD EPYC), summing to 19 min.", "r²SCAN single point, 9 runs: from 19 s (14 atoms, 45 k-points) to 1.7 min (28 atoms, 6 k-points, cell with vacuum) on 4 vCPUs, summing to 7.0 min.", "r²SCAN relaxation in a fixed cell, 8 runs (cell with vacuum): from 31 s (28 atoms, 6 k-points, 5 steps) to 2.2 min (84 atoms, 6 k-points, 6 steps) on 16 vCPUs (AMD EPYC), summing to 9.9 min.", "r²SCAN single point with band energies, 4 runs (cell with vacuum): from 61 s (42 atoms, 8 k-points, bands at 18 k-points) to 3.4 min (84 atoms, 6 k-points, bands at 17 k-points) on 16 vCPUs (AMD EPYC), summing to 9.0 min.", "r²SCAN single point with band energies (7 atoms, 4×4×4 k-mesh, bands at 1 k-point): 19 s on 4 vCPUs (Intel Xeon).", "HSE06 single point with band energies (7 atoms, 4×4×4 k-mesh, bands at 2 k-points): 18 s on 16 vCPUs (AMD EPYC).", "HSE06 single point, 4 runs (cell with vacuum): from 12 min (56 atoms, 2 k-points) to 75 min (56 atoms, 4 k-points) on 16 vCPUs (AMD EPYC), summing to 2.2 h.", "Together these used 48 vCPU-hours.", "These runs were for 7 cuts of its faces together."]}}